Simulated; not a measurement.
{"formula": "Y2W2O7", "space_group": "C2/m", "property": "orbital make-up of the electronic states", "method": {"name": "r²SCAN+U (U = 3 eV on W), with Löwdin's projections of the states", "program": "our DFT code", "known_error": "In our tests on eleven compounds of Cr to Ni, VASP's U, which acts on other orbitals than our DFT code's, gave the d states 1 to 9 points more of the valence edge, in one made the lowest empty state another band's, and moved the d states' centre up by up to 0.4 eV and the anion's p down by up to 0.6 in the five where those were compared, while another choice of orbitals often changes a share by 10 to 60% of itself."}, "notes": ["Our DFT code projects the states on free atoms' orbitals, made orthogonal by Löwdin's method, and our own script averages over energy, so counts and shares are approximate.", "A shell's centre is the mean energy of the middle 80% of its filled states, over all its element's atoms, and its marks are the means around their 10% and 90% points. Its count includes its share of the bonds, so a formally empty shell has one too.", "What a shell has below the lowest energy that is counted, as in the 2s bands of N, O and F, is left out, so its count can be short.", "Energies are from the valence-band top, and states are counted down to −12 eV. A shell may have gaps between its marks, so its centre is a mean and needn't be a level. Weight in a distant band can pull a mark far out, and the centre too.", "The U lowers the filled states of the shell that it acts on and raises the empty ones, so these figures depend on its size.", "The shares of the highest filled and the lowest empty state are means over any states that are degenerate with them. Those within 0.3 eV can differ, since a flatter band nearby can outweigh that state.", "The rest of the states lies in shells that aren't named, such as most elements' outer s, or in no orbital, as between the atoms. Most metals' empty p shells aren't projected on, so their neighbours' counts and shares take in part of that weight.", "The d shell of Y is wide enough to take in part of the neighbours' states, so its weight in the filled states can be too high.", "These states are calculated without spin–orbit coupling, which would split W 5d.", "The remaining notes are on the crystal's structure and ground state.", "The gap in r²SCAN+U may be too narrow, but a U on Mo or W can also open a gap in a crystal that is really a metal.", "The magnetic orders were compared without spin–orbit coupling, which is strong on W, and can change which is lowest.", "r²SCAN+U can choose the wrong magnetic order, or give one to a crystal that really has none."], "caution": "The crystal's structure or ground state is in some doubt; see the notes after the results.", "structure": {"cell": {"a": 12.416, "b": 7.274, "c": 7.307, "beta": 123.97}, "sites": [["Y", "2a", 0, 0, 0], ["Y", "2c", 0, 0, 0.5], ["Y", "4e", 0.25, 0.25, 0], ["W", "2b", 0, 0.5, 0], ["W", "2d", 0, 0.5, 0.5], ["W", "4f", 0.25, 0.25, 0.5], ["O", "4i", 0.1243, 0, 0.8749], ["O", "4i", 0.1628, 0, 0.3929], ["O", "4i", 0.4094, 0, 0.1522], ["O", "8j", 0.1199, 0.2929, 0.1621], ["O", "8j", 0.1309, 0.2753, 0.6039]], "relaxed_in": "r²SCAN+U (U = 3 eV on W)", "starting_structure": "a calculated one from the Alexandria database"}, "values": {"filled_shells": {"Y 4d": {"electrons_per_atom": 1.1, "centre_eV": -5.01, "lower_mark_eV": -6.7, "upper_mark_eV": -3.1}, "W 5d": {"electrons_per_atom": 3.6, "centre_eV": -4.04, "lower_mark_eV": -7.3, "upper_mark_eV": -0.3}, "O 2p": {"electrons_per_atom": 5.0, "centre_eV": -4.62, "lower_mark_eV": -6.8, "upper_mark_eV": -2.9}}, "shares_within_0.3_eV_of_the_valence_band_top_percent": {"W 5d": 67, "O 2p": 29, "Y 4d": 2, "the rest": 2}, "shares_within_0.3_eV_of_the_conduction_band_bottom_percent": {"W 5d": 74, "O 2p": 19, "Y 4d": 3, "the rest": 4}, "shares_of_the_highest_filled_state_percent": {"W 5d": 60, "O 2p": 35, "Y 4d": 1, "the rest": 3}, "shares_of_the_lowest_empty_state_percent": {"W 5d": 82, "O 2p": 15, "Y 4d": 2, "the rest": 1}}, "ground_state": {"method": "r²SCAN+U", "program": "our DFT code", "energy_above_hull_meV_per_atom": 52, "magnetic_order": "antiferromagnetic", "kind_of_order_is_decided_in_this_method": false}, "notes_on_the_results": {"notes": ["The remaining notes are on the crystal's structure and ground state.", "One compound that might be among its lowest competing phases, W₈O₂₁ (from the Materials Project, space group Pbam, with 116 atoms in its primitive cell), went uncalculated, so the energy above the hull may be too low.", "Another structure of this formula, one from the Materials Project in space group I4_1/a, lies 5 meV per atom below the crystal.", "The lowest calculated mixture of competing phases rests on the fitted energy of W, with which that metal's compounds are usually off by 0.1 eV for each of its atoms, and seldom by over 0.3. Alloys and other metal-rich compounds of W are left out in r²SCAN+U, and one of them might lower the mixture.", "The magnetic order is undecided, since the lowest states are too close to rank with confidence.", "In its magnetic order, a distortion shifts atoms by up to 0.05 Å, which is averaged out in the structure that is given.", "The electrons with a U may settle in several states, and this is the lowest that a search found in this cell.", "The ground state's band edges weren't searched for again with spin–orbit coupling, so its gap with that may be too wide."]}, "run_times": {"this_property": ["Our DFT code, r²SCAN+U single point with density of states (44 atoms, 48 k-points, 405-point k-mesh for the density of states, spin-polarised): 9.1 min on 16 vCPUs (AMD EPYC)."]}}